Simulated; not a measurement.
{"formula": "IrP3O9", "space_group": "P-1", "property": "point defect", "of": {"defect": "Co on Ir's site", "site": ["Ir", "1g", 0, 0.5, 0.5]}, "method": {"name": "r²SCAN supercell at one k-point, searched from several starting structures in PBEsol, corrected for its size, and set against HSE06's band edges", "program": "VASP 6.6.1, with our DFT code for the band edges and the permittivity, and pydefect 0.10.1 for the correction", "known_error": "Twenty-nine levels of Ti to Cu, nearly all in tetrahedral semiconductors, were 0.2 eV from measured ones on average, but both in gaps of over 3.5 eV were 0.8 too high; formation energies were 0.5 eV off for Schottky and Frenkel pairs, nearly all in halides, and a like calculation of neutral oxygen vacancies was 0.8 eV off."}, "notes": ["The band edges are HSE06's, by our DFT code, 4.2 eV apart. Aligned by the mean electrostatic potential, HSE06's valence-band top lies 0.95 eV below r²SCAN's, and its conduction-band bottom 0.57 eV above r²SCAN's, whose gap is 2.71 eV with the supercell's settings. These values leave out spin–orbit coupling, which narrows the ground state's gap by 0.15 eV. Unless it is said below, a deep level stays put while those edges move, so its depth changes by that edge's shift.", "An electron that might trap itself beside it wasn't sought. Only the nearest neighbours are listed, so longer bonds may be left out.", "The remaining notes are on the crystal's structure and ground state.", "In our tests on compounds of Rh, Ir, Pd, Pt or Au with oxygen or a halogen, the gap in r²SCAN was typically 30 to 50% narrower than HSE06's, which may itself be too wide.", "With spin–orbit coupling a gap in r²SCAN is usually too narrow, so it needn't be nearer the real one than the gap without."], "caution": "Some of these results are doubtful; see the notes after them.", "values": {"stable_charges": null, "transition_levels": null, "formation_energy_with_fermi_level_at_valence_band_top_eV": null, "formation_energy_with_fermi_level_in_mid_gap_eV": null}, "structure": {"cell": {"a": 5.012, "b": 7.053, "c": 10.382, "alpha": 98.48, "beta": 92.13, "gamma": 92.15}, "sites": [["Ir", "1a", 0, 0, 0], ["Ir", "1g", 0, 0.5, 0.5], ["P", "2i", 0.2363, 0.3076, 0.2303], ["P", "2i", 0.4767, 0.0478, 0.8202], ["P", "2i", 0.4997, 0.3349, 0.6411], ["O", "2i", 0.0858, 0.2925, 0.3505], ["O", "2i", 0.0904, 0.2688, 0.1003], ["O", "2i", 0.1873, 0.0789, 0.8429], ["O", "2i", 0.2042, 0.3538, 0.6254], ["O", "2i", 0.3297, 0.8779, 0.0689], ["O", "2i", 0.3385, 0.6613, 0.4769], ["O", "2i", 0.3807, 0.5133, 0.2387], ["O", "2i", 0.452, 0.8608, 0.3062], ["O", "2i", 0.485, 0.1721, 0.2305]], "relaxed_in": "r²SCAN", "starting_structure": "a calculated one from the Materials Project"}, "ground_state": {"method": "r²SCAN", "program": "our DFT code", "energy_above_hull_meV_per_atom": 0, "magnetic_order": "none"}, "notes_on_the_results": {"notes": ["Charges from +2 to −2 were calculated, in a supercell of 104 atoms whose images lie 11.7 Å apart. There, at one mean-value k-point, away from Γ, VASP relaxed 22 defect structures with PBEsol, and then, with r²SCAN, the best at each charge that the defect held. A relaxation stops, often at its first step in the second functional, once it is predicted to gain under 4 meV more in the first or 8 meV in the second, and that gain is counted. One that runs out of steps may have up to 50 meV left. The size correction (after Kumagai and Oba) uses a static permittivity of 4.5 to 4.6 by axis. Of two sites it is on the one that is lowest at a charge of 0, by 0.02 eV in PBEsol. Its other charges were started only there, and on another site its levels may differ.", "The defect's levels aren't settled, since at a charge of +1, −1 and −2 a run didn't finish or didn't settle.", "The study goes on without counting those runs of the defect, so none of the numbers below is settled. That leaves no calculated state at a charge of +1 and −2, though one there may be stable. It may lie far lower, so any formation energy below may be far too high, and any charge beyond those that were calculated is a guess. As the Fermi level rises through the gap, the defect's charge goes from 0 to −1. (0/−1) lies 0.93 eV above the valence-band top and 3.31 eV below the conduction-band bottom.", "At a charge of 0, it has 6 O at 1.92 Å, where Ir had 6 O at 2.04 Å. At a charge of −1, with three unpaired electrons and 93% of the atoms' spin on one Co, it has 6 O at 2.06 Å, where Ir had 6 O at 2.04 Å.", "Formation energy, not settled: −1.18 eV with the Fermi level in mid-gap (0.01 eV at the valence-band top and −3.30 eV at the conduction-band bottom), under the conditions of growth that favour the defect most, with chemical potentials, counted from the elements at 0 K, of −3.01 eV for Co and −1.28 eV for Ir, in equilibrium with solid CoP₃O₉ from the Materials Project. Where the energy is below zero, the defect would form until it had moved the Fermi level.", "At a charge of +1, −1 and −2 at least one starting structure didn't settle, or rearranged the whole cell, and is left out. Where Co has a partly filled d or f shell, its levels are less sure, since r²SCAN misplaces such a shell. Not every starting structure settled in the search for a distortion that traps a hole at a charge of 0, so a lower state at a charge of +1 may have been missed.", "These further numbers aren't settled. At a charge of +1 the search for a trapped hole found one that is bound by 0.54 eV, but its level reached the gap's other edge, where this method can't follow it. The distortion that traps the hole costs 0.48 eV, so that its light would peak at 3.22 eV."]}, "run_times": {"this_property": ["Our DFT code, r²SCAN single point (26 atoms, 30 k-points): 19 s on 4 vCPUs (AMD EPYC).", "Our DFT code, HSE06 single point with band energies (26 atoms, 30 k-points, bands at 6 k-points): 3.2 min on 16 vCPUs (AMD EPYC).", "Our DFT code, r²SCAN single point with band energies (26 atoms, 64 k-points, bands at 4 k-points): 11 s on 16 vCPUs (AMD EPYC).", "Our DFT code, r²SCAN DFPT Γ-point phonons, permittivity and Born charges with their ground state (26 atoms, 48 k-points, further k-points of its own for the field's response): 98 s on 16 vCPUs (AMD EPYC).", "pydefect, finite-size charge corrections, 15 runs: 2 to 4 s each on 4 vCPUs, summing to 40 s.", "Its runs, timed or not, include those on the perfect crystal, and any on an element, but not those behind its hull of competing phases."]}}